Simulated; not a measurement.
{"material": "amorphous Zr₇₀Pb₃₀ oxide", "nominal_atomic_percent": {"O": 62.96, "Pb": 11.11, "Zr": 25.93}, "how_its_cells_were_made": "The learned potential PET-MAD-S 1.6 cooled 6 melts of about 100 atoms (starting temperature 4100 to 4300 K) at 91 to 95 K/ps, with its pressure corrected to DFT's, to 45% of their starting temperature, and then to 300 K in a few ps. VASP, in r²SCAN+rVV10 without spin, then relaxed each glass's atoms and volume at 0 K. Springs kept the hot anions from pairing. So fast a quench leaves more disorder than a real glass has, and the composition may really crystallise or unmix.", "cells": 6, "density": {"method": "The volume that VASP's r²SCAN+rVV10 gave after the learned potential's quench.", "known_error": "It was 4% from the measured density (root mean square) in 45 oxide glasses and dense films.", "g_per_cm3": 6.42}, "thermal_conductivity": {"method": "Calculated by the harmonic theory of Allen and Feldman, in r²SCAN+rVV10 without spin, by our plane-wave PAW DFT code. That relaxed each cell's atoms again at its volume, to 0.003 eV/Å, and found its force constants by perturbation theory, at 500 eV and Γ. They were interpolated to 4×4×4 wavevectors, with the long-ranged forces of the Born charges. A mode's diffusivity sums its couplings to the others by the heat flux, and we gave that sum's delta function a Gaussian's standard deviation of 0.94 to 1 meV, which is four spacings of the lower half of the modes. The modes have Bose–Einstein statistics, and the structure is frozen at every temperature. Anharmonicity, the long free paths of sound waves, any electrons' heat and a film's interfaces are left out.", "known_error": "It usually reads low, and it failed its check on films. For about 55 bulk oxide glasses at room temperature, it gave a median 0.8 of the measured value, and 0.65 to 1.1 for eight in ten. About a quarter of those were measured as diffusivities, which we multiplied by our own heat capacities. For 19 oxide and nitride films the median was 0.8 too, but that range was 0.5 to 1.6, and it predicted the changes between one laboratory's films no better than assuming none. In–Zn and In–Ga–Zn oxides read 0.45 to 0.75, and no oxide of Hf or Zr could be checked. Other temperatures are nearly unchecked, and the cold values can be much lower still, as Si₃N₄'s was at 100 K.", "numerical_tests": "In tests on three to fourteen oxide cells each, other k-points, a higher cutoff or HSE06 moved the value at 300 K by under 2%. Twice the atoms moved Al₂O₃'s by 2%, and SiO₂'s by −1 ± 8%. VASP's force constants, with our own sum, agreed within 3% in two cells.", "cautions": ["Some of these results are doubtful; see the notes after them."], "at_300_k_w_per_m_k": 0.713, "its_standard_error_over_the_cells": 0.006, "by_cell_at_300_k_w_per_m_k": {"1": 0.734, "2": 0.723, "3": 0.718, "4": 0.693, "5": 0.706, "6": 0.701}, "thermal_diffusivity_at_300_k_mm2_per_s": 0.318, "by_temperature_w_per_m_k": {"100 K": 0.346, "150 K": 0.49, "200 K": 0.593, "250 K": 0.664, "300 K": 0.713, "400 K": 0.772, "500 K": 0.803, "600 K": 0.822}, "notes_on_the_results": {"cautions": ["In cell 4, some interpolated modes away from Γ are imaginary, and are left out."]}}, "minimum_thermal_conductivity": {"method": "Cahill and Pohl's formula, for comparison, with the speeds of sound from Voigt's averages of VASP's r²SCAN+rVV10 elastic constants. For those a learned potential proposed how the ions follow a strain.", "known_error": "For about 75 oxides and nitrides, the value at 300 K was a median 1.0 times the measured one, and 0.7 to 1.6 for eight in ten. Such cells' Young's moduli average about a fifth under the measured ones, so the speeds are probably a tenth low.", "longitudinal_and_transverse_speeds_km_per_s": [4.28, 2.27], "at_300_k_w_per_m_k": 0.76, "at_high_temperature_w_per_m_k": 0.82}, "thermodynamics": {"method": "Our harmonic sums over the same r²SCAN+rVV10 modes of our DFT code, at constant volume.", "known_error": "They weren't checked against measurements. They leave out anharmonicity, expansion, the glass transition and the configurational entropy.", "heat_capacity_j_per_g_k": {"100 K": 0.158, "150 K": 0.23, "200 K": 0.284, "250 K": 0.322, "300 K": 0.349, "400 K": 0.382, "500 K": 0.401, "600 K": 0.412}, "vibrational_entropy_at_300_k_j_per_k_and_mole_of_atoms": 22.9, "zero_point_energy_mev_per_atom": 60.4}, "vibrations": {"method": "Our sums over the same harmonic r²SCAN+rVV10 modes and Allen–Feldman diffusivities of our DFT code, with the cells pooled. A participation ratio is 1 where all atoms share a mode's energy equally.", "known_error": "They weren't checked against measurements. In four cells of various glasses, VASP's wavenumbers agreed within about 5 cm⁻¹ (root mean square). So small a cell describes the lowest band poorly, and overstates a localised mode's participation ratio.", "columns": ["per cent of the modes", "their mean diffusivity in mm²/s", "per cent of the conductivity at 300 K", "their mean participation ratio at Γ", "per cent of the infrared intensity at Γ, by the Born charges of every cell"], "by_wavenumber_per_cm": {"0 to 50": [4.2, 0.432, 7.1, 0.09, 0.3], "50 to 100": [10.1, 0.299, 11.8, 0.16, 1.3], "100 to 150": [8.8, 0.36, 12.2, 0.34, 2.2], "150 to 200": [8.8, 0.358, 11.8, 0.37, 3.8], "200 to 250": [9.0, 0.338, 10.9, 0.38, 6.2], "250 to 300": [8.7, 0.327, 9.7, 0.4, 11.6], "300 to 350": [8.0, 0.303, 7.9, 0.39, 15.1], "350 to 400": [7.6, 0.3, 7.0, 0.37, 17.2], "400 to 450": [7.2, 0.304, 6.2, 0.34, 12.5], "450 to 500": [7.0, 0.284, 5.2, 0.32, 10.9], "500 to 550": [6.3, 0.275, 4.1, 0.3, 7.6], "550 to 600": [4.4, 0.276, 2.6, 0.27, 5.1], "600 to 650": [2.5, 0.242, 1.2, 0.25, 2.0], "650 to 700": [3.2, 0.234, 1.3, 0.24, 1.5], "700 to 750": [2.6, 0.194, 0.8, 0.16, 1.5], "750 to 800": [1.3, 0.076, 0.1, 0.08, 0.8], "800 to 850": [0.3, 0.075, 0.0, 0.04, 0.4]}}, "dielectric_response": {"method": "Perturbation theory in r²SCAN+rVV10 by our DFT code, on a shifted 2×2×2 mesh, with the ions' part from the harmonic modes at Γ. One soft mode can dominate that part in a cell, so these are medians over every cell.", "known_error": "These weren't themselves checked against measurements. In 356 oxide cells both constants were a median 2% above those of a method in VASP, whose static constant erred by about 25% against measured oxides. That one was 1.6 to 1.8 times too high for five of nine films with much La or Zr, and only 0.4 to 0.6 of the four highest measured constants, those of Nb₂O₅, SrTa₂O₆, LaLuO₃ and a bismuth borate.", "electronic_dielectric_constant": 4.76, "static_dielectric_constant": 24.8, "mean_born_charges_e": {"O": -2.65, "Pb": 3.14, "Zr": 5.09}}, "run_times": ["r²SCAN+rVV10 relaxation, perturbation theory with a field and Allen–Feldman sums in our DFT code, 6 runs (100 to 102 atoms): 593 to 832 s each on 16 vCPUs (AMD EPYC)."]}